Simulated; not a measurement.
{"formula": "KTl3In2Br6", "space_group": "C2/m", "property": "refractive index and optical absorption", "method": {"name": "r²SCAN+rVV10 by independent particles, moved to HSE06's gap, without excitons, local fields, phonons or spin–orbit coupling", "program": "dft", "known_error": "In our tests on 54 crystals with direct gaps over 1.2 eV, it missed the refractive index measured below the gap by 3% on average, while Abbe numbers were about a quarter too high, and absorption near the edge was often only half the measured."}, "notes": ["The onsets share the error of HSE06's gap. In our tests on 150 semiconductors to which it gave 1 to 4 eV, HSE06 missed the measured gap by 0.3 eV on average, and was up to about 1 eV too narrow in ionic ones.", "In our tests on five halides of Tl or Pb, HSE06's gap with the coupling was 0.4 to 1.0 eV narrower than the measured one.", "Coordinates of k are in the reciprocal axes of the conventional cell.", "The remaining notes are on the crystal's structure and ground state.", "Without spin–orbit coupling, the gap in r²SCAN+rVV10 of a halide of Tl or Pb is typically about 10% too narrow.", "With spin–orbit coupling a gap in r²SCAN+rVV10 is usually too narrow, so it needn't be nearer the real one than the gap without."], "caution": "Some of these results are doubtful; see the notes after them.", "structure": {"cell": {"a": 8.071, "b": 13.949, "c": 8.034, "beta": 109.46}, "sites": [["K", "2a", 0, 0, 0], ["Tl", "2d", 0, 0.5, 0.5], ["Tl", "4h", 0, 0.1677, 0.5], ["In", "4g", 0, 0.3336, 0], ["Br", "4i", 0.2458, 0, 0.7508], ["Br", "8j", 0.2456, 0.165, 0.2437]], "relaxed_in": "r²SCAN+rVV10", "starting_structure": "a calculated one from the Alexandria database"}, "values": {"refractive_index_at_long_wavelengths": 2.19, "electronic_permittivity": 4.77, "refractive_index_at_589_nm": 2.35, "birefringence_at_long_wavelengths": 0.005, "birefringence_at_589_nm": 0.01, "abbe_number": null, "onset_of_direct_absorption_at_1_per_μm_eV": 2.63, "onset_above_band_gap_eV": 0.04, "onset_of_direct_absorption_at_10_per_μm_eV": 3.27, "direct_absorption_at_589_nm_per_μm": 0, "efficiency_of_an_ideal_solar_cell_0.5_μm_thick_by_direct_absorption_percent": 9.8}, "ground_state": {"method": "r²SCAN+rVV10", "program": "dft", "energy_above_hull_meV_per_atom": 42, "magnetic_order": "none"}, "notes_on_the_results": {"notes": ["Every transition is moved up by 0.43 eV, which makes the least direct gap 2.61 eV, as in HSE06. That is also its band gap, to within 0.02 eV.", "The transition across r²SCAN+rVV10's least direct gap, at the zone-boundary point k = (0.5, 0.5, −0.5), is allowed: its Kane energy 2|p|²/m is 1.30 eV, as a mean over polarisations.", "The polarisations' onsets lie close together: their spread, from where one reaches 1 per μm to where all do, is 0.01 eV.", "Up to 10 eV, the mean ε₂, smoothed by 0.1 eV, has peaks of 3.5 at 4.1 eV and 10 at 5.5 eV.", "The mean index rises by 0.1967 from 656 to 486 nm, for an Abbe number of 6.9, which doesn't count, since the crystal absorbs at or near those wavelengths.", "Sunlight (AM1.5G) offers 5.2 mA/cm² above the band gap of 2.59 eV, of which a film 500 nm thick on a mirror, with no reflection at its front, absorbs 4.7. With only the radiative loss of a perfect absorber with that gap, a film's efficiency would be 9.8%.", "Spin–orbit coupling, which is left out, narrows the least direct gap by 0.13 eV, and may move the onsets by as much."]}, "run_times": {"this_property": ["HSE06 single point with band energies (12 atoms, 3×3×3 k-mesh, bands at 4 k-points): 33 s on 16 vCPUs (Intel Xeon).", "r²SCAN+rVV10 single point with independent-particle optics (12 atoms, 36 k-points, 131 bands, k·p interpolation between the k-points): 73 s on 4 vCPUs (Intel Xeon).", "r²SCAN+rVV10 single point with independent-particle optics (12 atoms, 36 k-points, 1 k-point for the optics, 25 empty bands): 37 s on 4 vCPUs (Intel Xeon).", "Together these used 16 vCPU-minutes."]}}